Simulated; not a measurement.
{"formula": "Sr2Zn3Ga", "space_group": "Fmmm", "property": "plasma frequency and Fermi velocity", "method": {"name": "r²SCAN", "program": "The DFT code and BoltzTraP2 26.3.1", "known_error": "In our tests on 28 metals, its plasma frequencies missed the measured ones by 13% in the median and were mostly too high, most of all in the magnets Fe and FeSn, at 1.7 and 2.6 times the measured."}, "notes": ["BoltzTraP2 interpolated the bands from 5792 irreducible k-points. The sums over the Fermi surface are at 300 K, without spin–orbit coupling. The plasma frequency is Drude's, unscreened. All electrons are taken to have one mean free path λ, which isn't calculated. Correlations that make electrons heavier are left out."], "caution": "The crystal's structure or ground state is in some doubt; see the notes after the results.", "values": {"plasma_frequency_eV": 4.31, "rms_fermi_velocity_1e5_m_per_s": 5.44, "resistivity_times_mean_free_path_1e-16_ohm_m2": 16.0, "lowest_plasma_frequency_eV": 3.2, "highest_plasma_frequency_eV": 4.8, "resistivity_times_mean_free_path_along_best_axis_1e-16_ohm_m2": 13.0, "resistivity_times_mean_free_path_along_worst_axis_1e-16_ohm_m2": 26.1}, "structure": {"cell": {"a": 8.615, "b": 8.977, "c": 15.55}, "sites": [["Sr", "8f", 0.25, 0.25, 0.25], ["Sr", "8g", 0.2408, 0, 0], ["Zn", "8i", 0, 0, 0.1684], ["Zn", "16m", 0, 0.2454, 0.4165], ["Ga", "8i", 0, 0, 0.3352]], "relaxed_in": "r²SCAN", "starting_structure": "a calculated one from the Alexandria database"}, "ground_state": {"method": "r²SCAN", "program": "dft", "energy_above_hull_meV_per_atom": 5, "magnetic_order": "none"}, "notes_on_the_results": {"notes": ["The plasma frequency is 4.80 eV along b, 4.74 along c and 3.20 along a, with a root mean square of 4.31. On their own k-mesh, these sums have 0.60 states per eV and atom at the Fermi level.", "The resistivity times λ is 13.0 × 10⁻¹⁶ Ω m² along b, 13.8 along c and 26.1 along a, with a harmonic mean of 16.0.", "The remaining notes are on the crystal's structure and ground state.", "Another structure of this formula, one built by analogy with a form of Ca₂Zn₃Ga, in space group Cm, lies 5 meV per atom below the crystal."]}, "run_times": {"this_property": ["r²SCAN single point with band energies, 13 runs (12 atoms, 147 k-points): from 11 s (bands at 50 k-points) to 96 s (bands at 2,178 k-points) on 16 vCPUs (AMD EPYC), summing to 10 min.", "BoltzTraP2, band interpolation and Boltzmann transport, 5 runs (12 atoms): from 3 s (8 bands, 50 irreducible k-points) to 27 s (9 bands, 2,178 irreducible k-points) on 4 vCPUs (Intel Xeon), summing to 46 s.", "BoltzTraP2, band interpolation and Boltzmann transport (12 atoms, 9 bands, 5,792 irreducible k-points): 2.6 min on 32 vCPUs (AMD EPYC).", "Together these used 4.2 vCPU-hours."]}}